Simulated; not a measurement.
{"formula": "SrWON2", "space_group": "P1", "property": "dielectric response", "method": {"name": "r²SCAN perturbation theory, at 0 K", "program": "dft", "known_error": "In our tests against measurements, in r²SCAN, electronic permittivities over 5, in transition metals' compounds, were typically 16% too high (12 crystals), and static ones over 40 were from 6 to 130% too high, the largest worst (8, mostly measured at room temperature)."}, "notes": ["In our tests on crystals that have gaps under 1.5 eV and no Pb or Bi, the electronic permittivity was up to 40% off.", "The indices and the reflectance, at normal incidence, hold well below the gap and above the vibrations, and the polarisability is by Clausius and Mossotti's relation. A single permittivity is a mean over directions, and the single index and the reflectance follow from the mean electronic permittivity. The principal indices are listed lowest first, and the birefringence is their spread.", "Tensors have x along a and y in the plane of a and b, and a Born tensor is that of the atom at its site's listed position, with a row for each direction of the field. An element's sites are numbered in the structure's order.", "The listed frequencies are harmonic, at Γ and transverse, with each degenerate set given once. Stability away from Γ wasn't calculated.", "The static permittivity is for a cell that keeps its shape, so it leaves out any part from a piezoelectric strain.", "The values leave out spin–orbit coupling."], "caution": "Some of these results are doubtful; see the notes after them.", "structure": {"cell": {"a": 5.613, "b": 5.664, "c": 9.802, "alpha": 74.53, "beta": 73.71, "gamma": 60.72}, "sites": [["Sr", "1a", 0, 0, 0], ["Sr", "1a", 0.2345, 0.2729, 0.2445], ["Sr", "1a", 0.4874, 0.5349, 0.4836], ["Sr", "1a", 0.7432, 0.7678, 0.7451], ["W", "1a", 0.1028, 0.1576, 0.6115], ["W", "1a", 0.386, 0.3946, 0.8575], ["W", "1a", 0.6352, 0.6164, 0.1075], ["W", "1a", 0.8409, 0.9211, 0.3731], ["O", "1a", 0.2469, 0.7507, 0.2658], ["O", "1a", 0.2693, 0.1867, 0.7797], ["O", "1a", 0.4949, 0.0039, 0.036], ["O", "1a", 0.773, 0.7159, 0.2675], ["N", "1a", 0.0091, 0.5044, 0.5214], ["N", "1a", 0.2609, 0.7146, 0.7431], ["N", "1a", 0.4762, 0.5272, 0.0013], ["N", "1a", 0.5114, 1.0057, 0.5053], ["N", "1a", 0.7396, 0.2472, 0.2466], ["N", "1a", 0.7596, 0.2258, 0.7665], ["N", "1a", 0.9836, 0.507, 1.0007], ["N", "1a", 0.9972, 0.029, 0.4967]], "relaxed_in": "r²SCAN", "starting_structure": "a calculated one from the Open Quantum Materials Database"}, "values": {"static_permittivity": 48.3, "electronic_permittivity": 8.56, "ionic_permittivity": 39.8, "refractive_index": 2.93, "principal_refractive_indices": [2.737, 2.93, 3.101], "birefringence": 0.364, "reflectance_below_the_gap": 0.241, "electronic_polarisability_Å3_per_formula_unit": 11.0, "static_permittivity_tensor": [[67.2, -1.1, -14.1], [-1.1, 35.2, 10.7], [-14.1, 10.7, 42.6]], "electronic_permittivity_tensor": [[9.55, -0.1, -0.24], [-0.1, 7.79, 0.51], [-0.24, 0.51, 8.36]], "born_charges_e": [{"site": "Sr1", "mean": 2.6, "tensor": [[2.51, -0.14, -0.16], [-0.03, 2.67, -0.06], [0.01, -0.01, 2.61]]}, {"site": "Sr2", "mean": 2.56, "tensor": [[2.73, -0.11, 0.11], [-0.12, 2.51, 0.28], [-0.11, 0.06, 2.45]]}, {"site": "Sr3", "mean": 2.47, "tensor": [[2.59, 0.07, 0.23], [0.11, 2.54, -0.2], [-0.02, 0.06, 2.29]]}, {"site": "Sr4", "mean": 2.54, "tensor": [[2.23, 0.23, -0.15], [0.1, 2.75, -0.11], [0.16, -0.16, 2.64]]}, {"site": "W1", "mean": 7.8, "tensor": [[8.38, -0.4, -1.14], [-0.18, 7.32, 1.1], [-1.8, 0.78, 7.7]]}, {"site": "W2", "mean": 7.93, "tensor": [[9.55, -0.38, -0.08], [-0.8, 7.35, 0.6], [-0.47, 2.81, 6.88]]}, {"site": "W3", "mean": 7.98, "tensor": [[8.69, -0.21, -0.52], [0.28, 7.76, 0.6], [0.2, -0.87, 7.48]]}, {"site": "W4", "mean": 8.45, "tensor": [[8.55, 0.9, -0.24], [0.8, 8.09, 0.46], [0.26, 0.06, 8.7]]}, {"site": "O1", "mean": -3.49, "tensor": [[-3.79, 1.19, 1.5], [1.53, -3.21, -1.41], [1.34, -0.99, -3.46]]}, {"site": "O2", "mean": -3.13, "tensor": [[-4.19, -1.13, -0.95], [-0.97, -2.54, -0.82], [-0.78, -0.87, -2.68]]}, {"site": "O3", "mean": -3.06, "tensor": [[-1.85, -0.25, 0.22], [-0.12, -5.01, 1.2], [0.09, 0.73, -2.32]]}, {"site": "O4", "mean": -3.12, "tensor": [[-3.17, -1.22, -1.15], [-1.62, -3.37, -1.41], [-1.16, -0.93, -2.81]]}, {"site": "N1", "mean": -3.28, "tensor": [[-2.27, -0.85, 0.58], [-0.31, -5.08, 1.5], [0.25, 0.76, -2.49]]}, {"site": "N2", "mean": -3.26, "tensor": [[-2.27, 0.7, -0.35], [0.35, -4.4, 1.9], [-0.03, 1.15, -3.12]]}, {"site": "N3", "mean": -4.01, "tensor": [[-5.6, -1.47, -2.51], [-1.13, -2.27, -1.19], [-2.47, -1.36, -4.16]]}, {"site": "N4", "mean": -3.76, "tensor": [[-5.06, 1.56, 2.67], [0.97, -2.4, -0.69], [2.2, -0.95, -3.81]]}, {"site": "N5", "mean": -3.7, "tensor": [[-1.9, -0.22, -0.03], [-0.18, -4.38, 2.07], [-0.05, 3.48, -4.82]]}, {"site": "N6", "mean": -3.83, "tensor": [[-4.3, 1.61, 1.75], [2.15, -3.17, -1.48], [2.69, -1.74, -4.01]]}, {"site": "N7", "mean": -3.79, "tensor": [[-5.74, 1.64, 2.73], [0.82, -2.25, -0.71], [1.67, -0.78, -3.37]]}, {"site": "N8", "mean": -3.9, "tensor": [[-5.09, -1.53, -2.5], [-1.65, -2.91, -1.64], [-2.0, -1.24, -3.7]]}], "infrared_active_frequencies_cm-1": [63, 80, 93, 98, 103, 110, 120, 127, 134, 140, 141, 145, 151, 152, 155, 157, 162, 168, 172, 184, 193, 202, 211, 223, 238, 243, 262, 270, 278, 280, 303, 316, 327, 337, 341, 355, 405, 416, 434, 447, 472, 484, 493, 503, 512, 521, 552, 577, 588, 732, 743, 756, 811, 827, 964, 1011, 1048], "permittivity_that_each_adds": [4.15, 0.33, 0.32, 1.26, 2.23, 1.36, 0.76, 0.18, 0.43, 0.43, 0.29, 0.32, 0.49, 0.17, 0.56, 0.17, 0.3, 2.43, 0.22, 0.49, 0.78, 1.19, 2.5, 1.22, 0.15, 1.42, 1.79, 3.04, 1.96, 2.34, 0.48, 0.27, 0.04, 0.49, 1.4, 0.87, 0.06, 0.08, 0.05, 0.03, 0.01, 0.09, 0.06, 0.02, 0.02, 0.0, 0.08, 0.02, 0.37, 0.53, 0.88, 0.14, 0.09, 0.38, 0.02, 0.01, 0.02], "other_optical_frequencies_cm-1": [], "highest_polar_longitudinal_frequency_cm-1": 1054}, "ground_state": {"method": "r²SCAN", "program": "dft", "energy_above_hull_meV_per_atom": 0, "magnetic_order": "none"}, "notes_on_the_results": {"notes": ["The k-mesh may be coarse for the vibrations. It wasn't refined further, since a small error in their forces would change the static permittivity by under 4%.", "The least direct gap is only 0.87 eV in r²SCAN, whose gaps are usually too narrow, so the electronic permittivity and the figures that grow with it may be too large. In our tests r²SCAN's ε∞ was 7% above measurement in GaAs, but 29% in Cu₂O, whose band edge has d states.", "Of the 39.8 that the ions add to the mean permittivity, 4.15 comes from the vibration at 63 cm⁻¹ (kinetic energy 38% Sr, 27% O, 18% W and 16% N). The polar vibrations' mean frequency, weighted by what each adds and taken over inverse squares, is 134 cm⁻¹.", "The lowest optical vibration's kinetic energy is 38% Sr, 27% O, 18% W and 16% N, and the highest one's 94% N.", "The remaining notes are on the crystal's structure and ground state.", "At its size, the gap in r²SCAN is typically 20 to 40% too narrow, by our tests, and can be under half the real one."]}, "run_times": {"this_property": ["r²SCAN DFPT Γ-point phonons, permittivity and Born charges with their ground state (20 atoms, 108 k-points, further k-points of its own for the field's response): 4.7 min on 16 vCPUs (AMD EPYC)."]}}